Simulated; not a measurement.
{"formula": "HfNbPd", "space_group": "P4/nmm", "property": "Bader charges", "method": {"name": "r²SCAN, with Bader's analysis of the density", "program": "our DFT code", "known_error": "In our tests on over 100 crystals, our DFT code's and VASP's mean charges of an element differed by 0.01 e in the median, and by about 0.3 e at most, in perchlorates, where our DFT code's match a calculation with all the electrons."}, "notes": ["A Bader charge is not an oxidation state: in a salt it's usually smaller, and in an alloy it also counts how the atoms share the space.", "Our own script averages the atoms' charges, and gives any maximum of the density on a bond between two like atoms of a non-metal or metalloid to those atoms.", "Electrons between the atoms, as in an electride, count as an atom's unless the density has a maximum there.", "The values leave out spin–orbit coupling."], "values": {"mean_charges_e": {"Hf": 1.35, "Nb": -0.26, "Pd": -1.09}, "mean_basin_volumes_Å3": {"Hf": 14.8, "Nb": 19.6, "Pd": 19.9}}, "structure": {"origin_choice": 2, "cell": {"a": 3.415, "c": 9.313}, "sites": [["Hf", "2c", 0.25, 0.25, 0.2291], ["Nb", "2c", 0.25, 0.25, 0.5722], ["Pd", "2c", 0.25, 0.25, 0.9132]], "relaxed_in": "r²SCAN", "starting_structure": "a calculated one from the Alexandria database"}, "ground_state": {"method": "r²SCAN", "program": "our DFT code", "energy_above_hull_meV_per_atom": 15, "magnetic_order": "none"}, "run_times": {"this_property": ["Our DFT code, r²SCAN single point with Bader charges (6 atoms, 800 k-points): 22 s on 4 vCPUs (AMD EPYC)."]}}